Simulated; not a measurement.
{"formula": "YIr3Si7", "space_group": "R-3c", "property": "Bader charges", "method": {"name": "r²SCAN, with Bader's analysis of the density", "program": "our DFT code", "known_error": "In our tests on over 100 crystals, our DFT code's and VASP's mean charges of an element differed by 0.01 e in the median, and by about 0.3 e at most, in perchlorates, where our DFT code's match a calculation with all the electrons."}, "notes": ["Sites are numbered by element in the order of the structure's list, and are given only where an element's atoms differ by 0.05 e or more.", "A Bader charge is not an oxidation state: in a salt it's usually smaller, and in an alloy it also counts how the atoms share the space.", "Our own script averages the atoms' charges, and gives any maximum of the density on a bond between two like atoms of a non-metal or metalloid to those atoms.", "Electrons between the atoms, as in an electride, count as an atom's unless the density has a maximum there.", "The values leave out spin–orbit coupling."], "caution": "The crystal's structure or ground state is in some doubt; see the notes after the results.", "values": {"mean_charges_e": {"Y": 1.84, "Ir": -1.86, "Si": 0.54}, "charges_of_unlike_sites_e": {"Si1": 0.86, "Si2": 0.48}, "mean_basin_volumes_Å3": {"Y": 13.5, "Ir": 22.0, "Si": 12.5}}, "structure": {"cell": {"a": 7.588, "c": 20.105}, "sites": [["Y", "6b", 0, 0, 0], ["Ir", "18e", 0.3211, 0, 0.25], ["Si", "6a", 0, 0, 0.25], ["Si", "36f", 0.0119, 0.2003, 0.1379]], "relaxed_in": "r²SCAN", "starting_structure": "a calculated one from the Alexandria database"}, "ground_state": {"method": "r²SCAN", "program": "our DFT code", "energy_above_hull_meV_per_atom": 0, "magnetic_order": "none"}, "notes_on_the_results": {"notes": ["The remaining notes are on the crystal's structure and ground state.", "The ground state's bands, in r²SCAN, touch or overlap only slightly, and that functional can close a real gap."]}, "run_times": {"this_property": ["Our DFT code, r²SCAN single point with Bader charges (22 atoms, 320 k-points): 28 s on 16 vCPUs (AMD EPYC)."]}}